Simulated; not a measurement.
{"formula": "Ru5RhAl6", "space_group": "Cmmm", "property": "Mössbauer parameters", "of": {"nucleus": "99Ru"}, "method": {"name": "r²SCAN", "program": "dft", "known_error": "In our tests its isomer shifts missed 11 measured ones by 0.06 mm/s on average, of a range of 1.9."}, "notes": ["The parameters are for atoms at rest. Velocities are for the γ ray of 89.4 keV. The coupling is eQVzz, for the excited level's tabulated quadrupole moment Q of +231 mb (Stone, IAEA, INDC(NDS)-0833, 2021). A site's number counts its element's sites in the structure's order.", "The isomer shift is against Ru metal, from the density at the nucleus by a straight line that is fitted to the measured shifts of 11 sites. Four of those are complex ions, which we calculated in salts of our own choice. We haven't compared this nucleus's calculated couplings with measured ones."], "structure": {"cell": {"a": 4.214, "b": 12.643, "c": 5.963}, "sites": [["Ru", "2a", 0, 0, 0], ["Ru", "4i", 0, 0.3341, 0], ["Ru", "4j", 0, 0.3339, 0.5], ["Rh", "2d", 0, 0, 0.5], ["Al", "4l", 0, 0.5, 0.2499], ["Al", "8n", 0, 0.1676, 0.25]], "relaxed_in": "r²SCAN", "starting_structure": "a calculated one from the Alexandria database"}, "values": {"sites": {"Ru1": {"isomer_shift_mm_per_s": -0.4, "quadrupole_coupling_mm_per_s": 0.19, "Vzz_1e21_V_per_m2": 2.43, "asymmetry": 0.06, "Vzz_axis": "along c"}, "Ru2": {"isomer_shift_mm_per_s": -0.39, "quadrupole_coupling_mm_per_s": -0.1, "Vzz_1e21_V_per_m2": -1.33, "asymmetry": 0.1, "Vzz_axis": "along c"}, "Ru3": {"isomer_shift_mm_per_s": -0.41, "quadrupole_coupling_mm_per_s": -0.08, "Vzz_1e21_V_per_m2": -1.04, "asymmetry": 0.3, "Vzz_axis": "along c"}}, "mean_isomer_shift_mm_per_s": -0.4}, "ground_state": {"method": "r²SCAN", "program": "dft", "energy_above_hull_meV_per_atom": 2, "magnetic_order": "none"}, "notes_on_the_results": {"notes": ["At Ru3, a coarser mesh of k-points changes the quadrupole coupling by 0.01 mm/s.", "By Löwdin's projections, Ru1's d orbitals hold 7.62 electrons, and dxy + dx²−y² − (dxz + dyz)/2 − dz² is −0.01, with z along the axis of Vzz; Ru2's d orbitals hold 7.61 electrons, and dxy + dx²−y² − (dxz + dyz)/2 − dz² is −0.02, with z along the axis of Vzz; Ru3's d orbitals hold 7.64 electrons, and dxy + dx²−y² − (dxz + dyz)/2 − dz² is +0.01, with z along the axis of Vzz. These counts move charge from anions to cations, so they compare only between sites with like neighbours, and to about 0.03 electron. A positive imbalance makes Vzz more positive, but uneven p orbitals, which aren't counted, often outweigh it."]}, "run_times": {"this_property": ["r²SCAN single point with electric field gradients (12 atoms, 1,200 k-points): 12 s on 16 vCPUs (AMD EPYC).", "r²SCAN single point with electric field gradients (12 atoms, 540 k-points): 26 s on 4 vCPUs (AMD EPYC).", "r²SCAN single point (12 atoms, 540 k-points): 34 s on 4 vCPUs (AMD EPYC).", "Together these used 7.2 vCPU-minutes."]}}